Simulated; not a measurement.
{"formula": "NiRhZn2", "space_group": "P4/mmm", "property": "Bader charges", "method": {"name": "r²SCAN, with Bader's analysis of the density", "program": "our DFT code", "known_error": "In our tests on over 100 crystals, our DFT code's and VASP's mean charges of an element differed by 0.01 e in the median, and by about 0.3 e at most, in perchlorates, where our DFT code's match a calculation with all the electrons."}, "notes": ["A Bader charge is not an oxidation state: in a salt it's usually smaller, and in an alloy it also counts how the atoms share the space.", "Our own script averages the atoms' charges, and gives any maximum of the density on a bond between two like atoms of a non-metal or metalloid to those atoms.", "Electrons between the atoms, as in an electride, count as an atom's unless the density has a maximum there."], "values": {"mean_charges_e": {"Ni": -0.13, "Rh": -0.59, "Zn": 0.36}, "mean_basin_volumes_Å3": {"Ni": 12.3, "Rh": 16.1, "Zn": 10.8}}, "structure": {"cell": {"a": 4.074, "c": 3.016}, "sites": [["Ni", "1a", 0, 0, 0], ["Rh", "1c", 0.5, 0.5, 0], ["Zn", "2e", 0, 0.5, 0.5]], "relaxed_in": "r²SCAN", "starting_structure": "a calculated one from the Open Quantum Materials Database"}, "ground_state": {"method": "r²SCAN", "program": "our DFT code", "energy_above_hull_meV_per_atom": 0, "magnetic_order": "none"}, "run_times": {"this_property": ["Our DFT code, r²SCAN single point with Bader charges (4 atoms, 4,312 k-points): 23 s on 4 vCPUs (AMD EPYC)."]}}